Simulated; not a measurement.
{"formula": "Hg2SO4", "space_group": "P2/c", "property": "relaxed structure and ground state", "method": {"name": "revPBE+D3", "program": "dft", "in_general": "The crystal is relaxed with density functional theory in a plane-wave PAW code, using revPBE+D3, with spin. That is revPBE, a GGA functional, with the D3(BJ) correction for dispersion forces. DFT starts from a learned potential's guess (PET-MAD or PET-OMat) where that lies near the starting structure, and from the starting structure too where the guess goes far. A few collinear magnetic orders are tried wherever a moment survives, and the relaxation keeps the starting symmetry unless such an order lowers it. All this is at 0 K, for perfectly ordered crystals, without zero-point energy, spin–orbit coupling or a Hubbard U."}, "structure": {"cell": {"a": 6.27, "b": 4.502, "c": 8.706, "beta": 92.92}, "sites": [["Hg", "4g", 0.3124, 0.0727, 0.036], ["S", "2e", 0, 0.4355, 0.25], ["O", "4g", 0.0035, 0.2328, 0.1082], ["O", "4g", 0.2002, 0.3928, 0.7624]], "relaxed_in": "revPBE+D3", "starting_structure": "a measured one from the Crystallography Open Database", "before_relaxation": {"space_group": "P2/c", "cell": {"a": 6.277, "b": 4.429, "c": 8.36, "beta": 91.7}, "sites": [["Hg", "4g", 0.3068, 0.0529, 0.0203], ["S", "2e", 0, 0.4326, 0.25], ["O", "4g", 0.0038, 0.228, 0.1058], ["O", "4g", 0.1943, 0.3901, 0.7586]]}}, "values": {"volume_Å3_per_atom": 17.53, "density_g_per_cm3": 6.73, "formation_energy_eV_per_atom": -0.903, "band_gap_eV": 2.23, "least_direct_gap_eV": 2.86, "magnetic_order": "none"}, "measured": ["Measured at 295 K: a = 6.277 Å, b = 4.429 Å, c = 8.360 Å and β = 91.70° (Weil, Acta Crystallographica E, 2014; COD 2239823). The relaxed volume is 5.7% larger. In the measured cell, the relaxed fractional coordinates put every atom within 0.17 Å of its measured place."], "notes_on_the_results": {"notes": ["Relaxed Hg₂SO₄: space group P2/c, 14 atoms in the primitive cell, 17.53 Å³ per atom, 6.73 g/cm³", "Neighbours: Hg has 3 O (1 at 2.19, 1 at 2.67 and 1 at 2.84 Å) and 1 Hg at 2.55 Å [HgO₃, with angles of 70, 74 and 84°; 1 more O at 2.99 Å]. S has 4 O (2 at 1.47 and 2 at 1.54 Å). O1 has 1 S at 1.54 Å and 2 Hg at 2.19 and 2.67 Å. O2 has 1 S at 1.47 Å and 1 Hg at 2.84 Å (S–O–Hg 120°).", "The strongest bonds, judged by their lengths, form chains, and the shortest contact between those is Hg–O at 2.67 Å.", "Formation energy: −0.903 eV per atom, from bcc Hg (space group Im-3m; revPBE+D3 puts this form 12 meV per atom lower than α-Hg), orthorhombic S₈ (space group Fddd) and O₂ molecules.", "Magnetism: no moments survive from a start with parallel spins.", "Band gap (revPBE+D3): 2.23 eV, indirect, from the zone-boundary point k = (0.5, 0.5, 0) to the zone-boundary point k = (0.5, 0, 0). The least direct gap is 2.86 eV, at a point near k = (0.5, 0.02, −0.08). Here k is in the reciprocal axes of the conventional cell."]}, "run_times": {"this_calculation": ["revPBE+D3 single point (14 atoms, 48 k-points, spin-polarised): 8 s on 4 vCPUs (AMD EPYC).", "revPBE+D3 relaxation (14 atoms, 48 k-points, 9 steps): 16 s on 4 vCPUs (AMD EPYC).", "revPBE+D3 relaxation (14 atoms, 144 k-points, 2 steps): 16 s on 16 vCPUs (AMD EPYC).", "revPBE+D3 single point with band energies, 3 runs (14 atoms, 36 k-points): from 8 s (bands at 49 k-points) to 11 s (bands at 92 k-points) on 4 vCPUs (AMD EPYC), summing to 27 s.", "s-dftd3, D3 dispersion energies at several volumes (14 atoms): 1 s on 4 vCPUs (AMD EPYC).", "Together these used 7.7 vCPU-minutes."]}}